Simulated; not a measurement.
{"formula": "InAl3As4", "space_group": "P-43m", "property": "a dopant's or impurity's charge states, levels and formation energy", "of": {"defect": "Ta on In's site"}, "series": ["Guests on In's site in InAl3As4 (P-43m)", "Ta on In's site in different crystals"], "results": {"r²SCAN": {"method": {"name": "r²SCAN supercell at one k-point, searched from several starting structures in PBEsol, corrected for its size, and set against HSE06's band edges, with the energies of the states that are stable or nearly so from a larger supercell of 96 atoms", "program": "VASP 6.6.1 for the supercells and the alignment of the band edges, and our DFT code for the host's permittivities, gap in HSE06 and competing phases, with our own scripts for the search, the relaxations and the size correction", "known_error": "As it's run here, against 33 measured levels of 4d and 5d metals on a site (21 in Si or Ge), this method was 0.18 eV off on average, or 14% of the gap (35% at worst), and mostly too high, where guessing mid-gap is 26% off. Any that it didn't find in the gap (5) count as at its edge. That passed our mark. The tests of the method as it's run here weren't blind: the calculation, and our rules for which values count, were refined after results on those cases had been seen, though nothing was fitted to them. Formation energies were checked only for 8 interstitial 3d metals in Si, and were 0.43 eV (16%) from measured ones on average, and mostly too low.", "formation_energies": "They are VASP's, all lowered by 0.01 eV, which is our DFT code's difference from it on single points at a charge of 0, each with its own elements. That is because VASP's PAW files here are lighter."}, "values": {"host_band_gap_in_HSE06_eV": 2.15, "stable_charges": [2, 1, 0], "transition_levels": [{"charges": "+2/+1", "above_valence_band_eV": 0.52, "below_conduction_band_eV": 1.63}, {"charges": "+1/0", "above_valence_band_eV": 0.99, "below_conduction_band_eV": 1.16}], "formation_energy_with_fermi_level_at_valence_band_top_eV": {"+2": 1.24, "+1": 1.76, "0": 2.75, "-1": 4.99, "-2": 7.64}, "formation_energy_with_fermi_level_in_mid_gap_eV": 2.75, "growth_for_these_energies": {"favours_the_defect": "most", "chemical_potentials_from_elements_at_0_K_eV": {"Ta": -0.93, "In": -0.44}, "in_equilibrium_with": ["the phases into which the crystal would decompose, in its place", "solid InAs from the Materials Project", "solid TaAs from the Materials Project"]}, "unpaired_electrons": {"+2": 0, "+1": 1, "0": 2}, "capture_of_a_carrier": {"charge_before": 1, "captures": "electron", "zero_phonon_line_eV": 1.16, "relaxation_energy_eV": 0.12, "mean_phonon_energy_meV": null, "huang_rhys_factor": null, "classical_barrier_to_nonradiative_capture_eV": null, "emission_peak_if_radiative_eV": 1.04, "emission_width_at_300_K_eV": 0.18}}, "bader_charges": {"method": "Bader's partition of r²SCAN's density in our DFT code, on VASP's structures and spins, in units of e. They are usually much smaller than formal charges.", "by_the_cell's_charge": {"+2": {"guest": 1.61, "atom_that_it_replaces": 0.83, "nearest_neighbours": [{"element": "As", "count": 4, "mean_charge": -1.65, "in_the_perfect_crystal": -1.78}]}, "+1": {"guest": 1.47, "atom_that_it_replaces": 0.83, "nearest_neighbours": [{"element": "As", "count": 4, "mean_charge": -1.76, "in_the_perfect_crystal": -1.78}]}, "0": {"guest": 1.28, "atom_that_it_replaces": 0.83, "nearest_neighbours": [{"element": "As", "count": 4, "mean_charge": -1.86, "in_the_perfect_crystal": -1.78}]}}}, "second_code": {"method": "Our DFT code repeated the stable states in r²SCAN as single points on VASP's structures and spins, with its own PAW files and its own energies of the elements. It then searched each for a lower electronic state, with the spin free and the atoms held. The structures, the band edges, any change in a larger supercell and any hydrogen-like estimate are taken from the first calculation, so those aren't checked.", "levels_above_valence_band": {"(+2/+1)": {"VASP_eV": 0.52, "dft_eV": 0.51, "difference_as_percent_of_the_gap": -0.4}, "(+1/0)": {"VASP_eV": 0.99, "dft_eV": 0.99, "difference_as_percent_of_the_gap": -0.1}}, "formation_energy_from_the_elements_in_mid_gap": {"VASP_eV": 2.27, "dft_eV": 2.26, "difference_as_percent": -0.4}, "search_by_charge": {"+2": "It found no state more than 0.05 eV lower.", "+1": "It found no state more than 0.05 eV lower.", "0": "It found no state more than 0.05 eV lower."}}, "g0w0": {"method": "Our DFT code ran G₀W₀ from r²SCAN, without spin–orbit coupling, on the host's own cell, with a k-mesh of 3×3×3, and on the defect's closed shells, with the supercell's 48 sites and one k-point. A closed shell's quasiparticle gives the level with the atoms held, and our own code corrects that for the cell's size, taking its charge as a point. VASP's energy of the relaxation that follows is added where an electron leaves, and subtracted where one arrives. A level that takes several electrons at once is the mean of its steps. These levels weren't converged in the cell's size or checked against measurements, and a d or f level can depend strongly on the functional from which G₀W₀ starts.", "host's_gap_eV": 2.34, "levels": {"(+2/+1)": {"r²SCAN's_level_as_percent_of_HSE06's_gap": 24, "G₀W₀'s_level_above_its_valence_band_eV": 0.67, "as_percent_of_its_gap": 28, "steps": [{"from_charge": 2, "to_charge": 1, "G₀W₀'s_level_with_the_atoms_held_eV": 0.76, "r²SCAN's_relaxation_energy_eV": 0.11, "change_in_a_larger_supercell_eV": 0.02}]}}}}, "HSE06": {"method": {"name": "HSE06 supercell at one k-point, with the atoms relaxed from where r²SCAN left them after a search in PBEsol, and corrected for its size, with r²SCAN's changes of energy in a larger supercell of 96 atoms", "program": "Our DFT code, after the semilocal runs in VASP 6.6.1, with our own scripts for the search, the relaxations and the size correction", "known_error": "As it's run here, against 33 measured levels of 4d and 5d metals on a site (21 in Si or Ge), this method was 0.12 eV off on average, or 10% of the gap (32% at worst), and mostly too high, where guessing mid-gap is 26% off. Any that it didn't find in the gap (6) count as at its edge. That passed our mark. The tests of the method as it's run here weren't blind: the calculation, and our rules for which values count, were refined after results on those cases had been seen, though nothing was fitted to them."}, "values": {"host_band_gap_eV": 2.15, "stable_charges": [2, 1, 0], "transition_levels": [{"charges": "+2/+1", "above_valence_band_eV": 0.4, "below_conduction_band_eV": 1.75}, {"charges": "+1/0", "above_valence_band_eV": 0.95, "below_conduction_band_eV": 1.2}], "capture_of_a_carrier": {"charge_before": 1, "captures": "electron", "zero_phonon_line_eV": 1.2, "relaxation_energy_eV": 0.13, "mean_phonon_energy_meV": 35, "huang_rhys_factor": 3.6, "classical_barrier_to_nonradiative_capture_eV": 2.26, "emission_peak_if_radiative_eV": 1.07, "emission_width_at_300_K_eV": 0.2}}}, "DD-RSH-CAM": {"method": {"name": "DD-RSH-CAM supercell at one k-point, with the atoms relaxed from where r²SCAN left them after a search in PBEsol, and corrected for its size, with r²SCAN's changes of energy in a larger supercell of 96 atoms", "program": "Our DFT code, after the semilocal runs in VASP 6.6.1, with our own scripts for the search, the relaxations and the size correction", "known_error": "As it's run here, against 31 measured levels of 4d and 5d metals on a site (21 in Si or Ge), this method was 0.17 eV off on average, or 13% of the gap (32% at worst), and mostly too high, where guessing mid-gap is 25% off. Any that it didn't find in the gap (6) count as at its edge. That passed our mark. It gave no value for 2 more. The tests of the method as it's run here weren't blind: the calculation, and our rules for which values count, were refined after results on those cases had been seen, though nothing was fitted to them."}, "values": {"host_band_gap_eV": 2.26, "stable_charges": [2, 1, 0, -1], "transition_levels": [{"charges": "+2/+1", "above_valence_band_eV": 0.43, "below_conduction_band_eV": 1.83}, {"charges": "+1/0", "above_valence_band_eV": 0.95, "below_conduction_band_eV": 1.31}, {"charges": "0/-1", "above_valence_band_eV": 2.23, "below_conduction_band_eV": 0.03}], "capture_of_a_carrier": {"charge_before": 1, "captures": "electron", "zero_phonon_line_eV": 1.31, "relaxation_energy_eV": 0.13, "mean_phonon_energy_meV": 35, "huang_rhys_factor": 3.8, "classical_barrier_to_nonradiative_capture_eV": 2.62, "emission_peak_if_radiative_eV": 1.18, "emission_width_at_300_K_eV": 0.21}}}}, "agreement": "The functionals r²SCAN, HSE06 and DD-RSH-CAM agree that this defect can turn positive (a donor level), but not on whether it can also turn negative (an acceptor level): in r²SCAN and HSE06 it is stable at a charge of +2, +1 and 0; in DD-RSH-CAM at +2, +1, 0 and −1. A level counts here however deep it is, and needn't dope the crystal. Of the levels that can be compared, (+2/+1) differs most: r²SCAN, HSE06 and DD-RSH-CAM put it 24%, 19% and 19% of the way up their gaps, and differ by 5% of the gap. These results aren't independent: the hybrids start from r²SCAN's structures and spins, or from each other's, and try no other charge, and r²SCAN takes HSE06's band edges.", "formation_energy_from_the_elements_in_mid_gap": {"about": "The guest comes from its element at 0 K, and any atom that it replaces returns to its own, so no compound limits their chemical potentials. The Fermi level is in the middle of HSE06's gap, and each method has its own lowest charge there. The elements have r²SCAN's structures and magnetic orders in each method, but for weak moments and moves worth under 0.05 eV, and any change that r²SCAN found in a larger supercell is added in each. Unless it's noted otherwise, the r²SCAN and rev-vdW-DF2 values are VASP's, shifted by our DFT code's difference from it on single points in r²SCAN. The HSE06 value comes from the same code and supercells as its levels, with no dispersion forces. The rev-vdW-DF2 value comes from single points in VASP on r²SCAN's structures and spins, at each charge within 0.5 eV of the lowest in r²SCAN. HSE06's and rev-vdW-DF2's formation energies haven't been checked against measurements. The charge in mid-gap is 0 in r²SCAN, 0 in HSE06, +1 in rev-vdW-DF2. HSE06's value rests on elemental Ta, and a hybrid is poorly suited to a metal with partly filled d bands.", "r²SCAN": {"program": "VASP, shifted towards our DFT code", "charge": 0, "energy_eV": 2.26}, "HSE06": {"program": "our DFT code", "charge": 0, "energy_eV": 2.21, "by_charge_with_fermi_level_at_valence_band_top_eV": {"+2": 0.86, "+1": 1.26, "0": 2.21}}, "rev-vdW-DF2": {"program": "VASP, shifted towards our DFT code", "charge": 1, "energy_eV": 2.41}, "agreement": {"on_the_sign": "they agree", "spread_eV": 0.2, "spread_as_percent_of_the_mean_size": 9}}, "explaining_quantities": {"about": "These are for the first supercell, and the charges that came out stable, except those whose energy is only an estimate. Each functional relaxes from the last one's structure, and stops once it's predicted to gain under 8 meV more (16 in r²SCAN, after its first step), so distances may be a few hundredths of an Å off its own minimum, or still the last one's. One k-point can split bonds that should be equal, by as much as 6% for a soft centre in a narrow gap, and so a splitting of that size doesn't show a real distortion. A guest's move off its site may be false too. Orbitals are Kohn–Sham ones at the supercell's one k-point, which misses the band edges, and count from that functional's own valence-band top with no correction for the cell's charge, so they aren't transition levels. The nearest atoms needn't all be bonded.", "host_band_edges_on_r²SCAN's_structure_with_the_mean_potentials_aligned": {"r²SCAN": {"valence_band_top_eV": 0.0, "conduction_band_bottom_eV": 1.87}, "HSE06": {"valence_band_top_eV": -0.21, "conduction_band_bottom_eV": 1.94}}, "host_static_permittivity_in_r²SCAN_principal_values": [11.2, 11.2, 11.2], "r²SCAN": {"moments_and_shares": "within VASP's atomic spheres", "nearest_atoms_of_the_replaced_atom_Å": {"As": [2.61, 2.61, 2.61, 2.61]}, "by_charge": {"+2": {"nearest_atoms_Å": {"As": [2.5, 2.5, 2.5, 2.5]}, "guest_off_its_site_Å": 0.01, "largest_move_of_a_host_atom_Å": 0.12, "the_cell's_moment_μB": 0, "highest_filled_orbital": {"eV": -0.56, "percent_on_the_guest": 1}, "lowest_empty_orbital": {"eV": 0.82, "percent_on_the_guest": 75}}, "+1": {"nearest_atoms_Å": {"As": [2.53, 2.53, 2.53, 2.53]}, "guest_off_its_site_Å": 0.01, "largest_move_of_a_host_atom_Å": 0.09, "the_cell's_moment_μB": 1, "moment_on_the_guest_μB": 0.67, "highest_filled_orbital": {"eV": 0.52, "percent_on_the_guest": 74}, "lowest_empty_orbital": {"eV": 1.0, "percent_on_the_guest": 76}}, "0": {"nearest_atoms_Å": {"As": [2.56, 2.56, 2.56, 2.56]}, "guest_off_its_site_Å": 0.0, "largest_move_of_a_host_atom_Å": 0.05, "the_cell's_moment_μB": 2, "moment_on_the_guest_μB": 1.23, "highest_filled_orbital": {"eV": 0.87, "percent_on_the_guest": 76}, "lowest_empty_orbital": {"eV": 1.97, "percent_on_the_guest": 49}}}}, "HSE06": {"moments_and_shares": "Hirshfeld's and Voronoi's, in our DFT code", "nearest_atoms_of_the_replaced_atom_Å": {"As": [2.6, 2.6, 2.6, 2.6]}, "by_charge": {"+2": {"nearest_atoms_Å": {"As": [2.49, 2.49, 2.49, 2.49]}, "guest_off_its_site_Å": 0.03, "largest_move_of_a_host_atom_Å": 0.14, "the_cell's_moment_μB": 0, "highest_filled_orbital": {"eV": -0.6, "percent_on_the_guest": 1}, "lowest_empty_orbital": {"eV": 1.22, "percent_on_the_guest": 53}}, "+1": {"nearest_atoms_Å": {"As": [2.51, 2.52, 2.52, 2.52]}, "guest_off_its_site_Å": 0.03, "largest_move_of_a_host_atom_Å": 0.11, "the_cell's_moment_μB": 1, "moment_on_the_guest_μB": 0.78, "highest_filled_orbital": {"eV": 0.33, "percent_on_the_guest": 52}, "lowest_empty_orbital": {"eV": 1.48, "percent_on_the_guest": 55}}, "0": {"nearest_atoms_Å": {"As": [2.54, 2.54, 2.54, 2.55]}, "guest_off_its_site_Å": 0.01, "largest_move_of_a_host_atom_Å": 0.07, "the_cell's_moment_μB": 2, "moment_on_the_guest_μB": 1.47, "highest_filled_orbital": {"eV": 0.74, "percent_on_the_guest": 56}, "lowest_empty_orbital": {"eV": 2.28, "percent_on_the_guest": 25}}}}, "DD-RSH-CAM": {"moments_and_shares": "Hirshfeld's and Voronoi's, in our DFT code", "nearest_atoms_of_the_replaced_atom_Å": {"As": [2.61, 2.61, 2.61, 2.61]}, "by_charge": {"+2": {"nearest_atoms_Å": {"As": [2.48, 2.48, 2.49, 2.49]}, "guest_off_its_site_Å": 0.03, "largest_move_of_a_host_atom_Å": 0.14, "the_cell's_moment_μB": 0, "highest_filled_orbital": {"eV": -0.6, "percent_on_the_guest": 1}, "lowest_empty_orbital": {"eV": 1.36, "percent_on_the_guest": 52}}, "+1": {"nearest_atoms_Å": {"As": [2.51, 2.51, 2.52, 2.52]}, "guest_off_its_site_Å": 0.02, "largest_move_of_a_host_atom_Å": 0.11, "the_cell's_moment_μB": 1, "moment_on_the_guest_μB": 0.79, "highest_filled_orbital": {"eV": 0.25, "percent_on_the_guest": 50}, "lowest_empty_orbital": {"eV": 1.58, "percent_on_the_guest": 54}}, "0": {"nearest_atoms_Å": {"As": [2.54, 2.54, 2.54, 2.54]}, "guest_off_its_site_Å": 0.01, "largest_move_of_a_host_atom_Å": 0.07, "the_cell's_moment_μB": 2, "moment_on_the_guest_μB": 1.48, "highest_filled_orbital": {"eV": 0.62, "percent_on_the_guest": 55}, "lowest_empty_orbital": {"eV": 2.39, "percent_on_the_guest": 23}}, "-1": {"nearest_atoms_Å": {"As": [2.54, 2.55, 2.55, 2.55]}, "guest_off_its_site_Å": 0.06, "largest_move_of_a_host_atom_Å": 0.1, "the_cell's_moment_μB": 3, "moment_on_the_guest_μB": 1.8, "highest_filled_orbital": {"eV": 1.84, "percent_on_the_guest": 29}, "lowest_empty_orbital": {"eV": 2.54, "percent_on_the_guest": 16}}}}}, "structure": {"host": {"relaxed_in": "r²SCAN", "relaxed_by": "our DFT code", "cell": {"a": 5.781}, "sites": [["In", "1a", 0, 0, 0], ["Al", "3c", 0, 0.5, 0.5], ["As", "4e", 0.2605, 0.2605, 0.2605]], "starting_structure": "an ordered model of a disordered alloy, made by putting other elements into a structure from the Materials Project or the Crystallography Open Database and relaxing it with the learned potential PET-OMat"}, "defect_in_r²SCAN": {"supercell_vectors_Å": [[-5.781, -5.781, 5.781], [-5.781, 5.781, 5.781], [-5.781, 0.0, -11.561]], "the_16_nearest_atoms_from_the_guest_by_charge_Å": {"+2": [["As", 1.44, -1.44, -1.44], ["As", -1.44, -1.44, 1.44], ["As", 1.44, 1.44, 1.44], ["As", -1.45, 1.44, -1.45], ["Al", 0.07, -2.9, 2.9], ["Al", -0.07, -2.9, -2.91], ["Al", 2.9, -2.9, 0.06], ["Al", -2.9, -2.9, -0.06], ["Al", -0.05, 2.9, 2.92], ["Al", 0.05, 2.9, -2.92], ["Al", 2.92, -0.05, 2.9], ["Al", 2.92, 2.9, -0.05], ["Al", -2.91, 0.06, 2.92], ["Al", -2.92, 2.91, 0.05], ["Al", -2.92, -0.05, -2.91], ["Al", 2.91, 0.06, -2.92]], "+1": [["As", -1.47, 1.49, -1.43], ["As", 1.47, 1.49, 1.43], ["As", 1.46, -1.48, -1.44], ["As", -1.46, -1.48, 1.44], ["Al", 2.9, -0.03, 2.88], ["Al", -2.89, 0.03, 2.89], ["Al", 0.04, -2.89, 2.89], ["Al", -2.89, -0.02, -2.89], ["Al", -0.04, -2.89, -2.89], ["Al", 2.89, 0.03, -2.9], ["Al", -0.02, 2.9, 2.89], ["Al", 0.02, 2.9, -2.9], ["Al", -2.9, -2.91, -0.04], ["Al", 2.91, -2.91, 0.03], ["Al", -2.92, 2.92, 0.03], ["Al", 2.92, 2.92, -0.04]], "0": [["As", 1.48, 1.48, 1.47], ["As", -1.48, 1.48, -1.47], ["As", 1.48, -1.47, -1.48], ["As", -1.48, -1.47, 1.48], ["Al", -0.01, -2.89, -2.89], ["Al", 0.01, -2.89, 2.89], ["Al", -2.89, -2.89, 0.0], ["Al", 2.89, -2.89, 0.01], ["Al", 0.0, 2.89, 2.89], ["Al", 0.0, 2.89, -2.89], ["Al", -2.89, 0.0, -2.89], ["Al", 2.89, 0.0, 2.89], ["Al", 2.89, 0.01, -2.89], ["Al", -2.89, 2.89, 0.01], ["Al", -2.89, 0.01, 2.9], ["Al", 2.9, 2.89, -0.01]]}}}, "notes": {"on all the methods": ["Charges from +2 to −2 were calculated, in a supercell of 48 atoms whose images lie 10.0 Å apart. There, at one mean-value k-point, away from Γ, VASP relaxed 36 defect structures with PBEsol, and then, with r²SCAN, the best at each charge that the defect held. A relaxation stops, often at its first step in the second functional, once it is predicted to gain under 4 meV more in the first or 8 meV in the second (16 after its first step), and that gain is counted. One that runs out of steps may have up to 50 meV left. The size correction (after Kumagai and Oba) uses a static permittivity of 11.2. Of the structures in PBEsol, 16 began from random distortions, at charges of +2, +1, 0 and −1. Where PBEsol left other forms near the best there, the lowest few were relaxed in r²SCAN too. That stage found no clearly lower state that is counted.", "Only the nearest neighbours are listed, so longer bonds may be left out.", "Every value leaves out spin–orbit coupling, which in r²SCAN narrows the host's gap by 0.10 eV (5%). It is strong in the 5d shell of Ta, so any level or spin that involves that shell is less sure.", "The host was relaxed with its symmetry kept. On a coarser k-mesh that both codes took, VASP's gap with the supercell's PAW files differs from our DFT code's in HSE06 by +0.001 eV (+0.0%), and in DD-RSH-CAM by +0.015 eV (+0.7%).", "DD-RSH-CAM's share of exact exchange comes from the electronic permittivity in r²SCAN, and wasn't made self-consistent. Fitted to the screening in the random-phase approximation on r²SCAN's bands, its inverse range is 1.19 Å⁻¹.", "The search can still miss a lower structure. In 91 settled defects of a random sample, twelve further random starting structures at each charge that they held lowered the least energy at some Fermi level by over 0.1 eV in 11, in r²SCAN's first supercell. The median of those falls was 0.4 eV (17% of the gap), and the largest 1.9 eV. Counting unstable charges too, 27 of 424 states fell by over 0.1 eV. This record's values include no such further random structures.", "To scale any error here, 0.1 eV is 4.6% of this crystal's gap in HSE06. The tests and other runs of ours that the methods' notes cite mostly used earlier builds of the programs."], "on r²SCAN": ["Aligned by the mean electrostatic potential, HSE06's valence-band top lies 0.21 eV below r²SCAN's, and its conduction-band bottom 0.07 eV above r²SCAN's, whose gap is 1.87 eV with the supercell's settings. Unless it is said below, a deep level stays put while those edges move, so its depth changes by that edge's shift.", "With r²SCAN, VASP also relaxed the states that are stable or nearly so in a larger supercell, of 96 atoms whose images lie 14.2 Å apart, and corrected them likewise. That changed their energies by −0.05 eV at +2, −0.04 eV at +1, −0.04 eV at 0 and −0.06 eV at −1. The results include those changes, while the structures and the relaxation that follows a capture are the first cell's. Any other charge takes the change of the nearest one that was repeated. Counting from the valence-band top, the first cell alone gave (+2/+1) at 0.50 eV; (+1/0) at 1.00 eV.", "No negative state was found to be stable in the gap (though the crossing (0/−1) lies only 0.10 eV inside the conduction band).", "At a charge of +2, it has 4 As at 2.50 Å, where In had 4 As at 2.61 Å. At a charge of +1, with one unpaired electron and 84% of the atoms' spin on one Ta, it has 4 As at 2.53 Å, where In had 4 As at 2.61 Å. At a charge of 0, with two unpaired electrons and 84% of the atoms' spin on one Ta, it has 4 As at 2.56 Å, where In had 4 As at 2.61 Å.", "These energies put the crystal 11 meV per atom above its competing phases of other formulas, which is within the functional's error, so it is taken as level with them, which narrows the chemical potentials' range or fixes them.", "At a charge of +1 the defect can capture an electron from the conduction-band bottom, which frees 1.16 eV. The atoms then move, by 1.2 amu^½ Å in mass-weighted distance, and give 0.12 eV to phonons, so the emission peaks at 1.04 eV. Of that relaxation, 0.04 eV is the correction for the cell's size, mostly for the ions' polarisation beyond it. The motion and its forces are only those within the cell. They relax too little within the cell for the phonons' energy to be told from noise, but by a classical estimate the band is 0.18 eV wide at half its height at 300 K. As it came, that energy is 37 meV, for a Huang–Rhys factor of 3.2, which is only for information. The two states' parabolas cross 2.3 eV up, which is the classical barrier to capture without light. Any error in HSE06's gap passes into these energies. This isn't the light of a transition within Ta's own d or f shells, which wasn't calculated. With so little relaxation the barrier can't be told from noise either. In our tests of an earlier version of this method in GaN, emission peaks were 0.15 to 0.9 eV too low, or 4 to 26% of its gap.", "Where Ta has a partly filled d or f shell, its levels are less sure, since r²SCAN misplaces such a shell.", "The chemical potentials rest on energies at 0 K in r²SCAN, by our DFT code, of the elements, the host and any competing phases, each relaxed within its symmetry and searched for lower magnetic states in small cells. Those phases were picked from lists of known and predicted crystals by earlier calculations and learned potentials' estimates, so one may have been missed. Unmeasured cells that seem to be only the host with a little of the guest weren't counted.", "The formation energy depends only on the difference between the two chemical potentials, and other pairs may give the same."], "on HSE06": ["Our DFT code then relaxed the perfect cell and five of the defect's structures in HSE06, on the same lattice. The perfect cell's atoms moved by up to 0.01 Å, which gained 0.00 eV, and the defect's structures were given the same moves beforehand. The valence-band top and the gap of 2.15 eV are HSE06's by our DFT code for the crystal's own cell, whose atoms were relaxed likewise, but on a k-mesh and with its symmetry kept. That hardly changed the gap.", "At each structure's end our DFT code searched for a lower electronic state, with the net spin free. The atoms were held in that search, so it can miss a state that is lower only once they have moved. For the states that count it found none more than 0.03 eV lower.", "With r²SCAN, VASP also relaxed the states that are stable or nearly so in a larger supercell, of 96 atoms whose images lie 14.2 Å apart, and corrected them likewise. That changed their energies by −0.05 eV at +2, −0.04 eV at +1, −0.04 eV at 0 and −0.06 eV at −1. HSE06 wasn't run in that cell, and its energies at those charges are given the same changes. Any other charge takes the change of the nearest one that was repeated.", "As the Fermi level rises through the gap, the defect's charge goes from +2 to +1, then 0. (+2/+1) lies 0.40 eV above the valence-band top and 1.75 eV below the conduction-band bottom. (+1/0) lies 0.95 eV above the valence-band top and 1.20 eV below the conduction-band bottom. No negative state was found to be stable in the gap (though the crossing (0/−1) lies only 0.04 eV inside the conduction band).", "Counting from the valence-band top, the study from r²SCAN's energies, in the same gap, has (+2/+1) at 0.52 eV; (+1/0) at 0.99 eV.", "At a charge of +2, it has 4 As at 2.49 Å, where In had 4 As at 2.60 Å. At a charge of +1, with one unpaired electron and 78% of the atoms' spin on one Ta, it has 4 As at 2.52 Å, where In had 4 As at 2.60 Å. At a charge of 0, with two unpaired electrons and 74% of the atoms' spin on one Ta, it has 4 As at 2.54 Å, where In had 4 As at 2.60 Å.", "The defect's own relaxation in HSE06 gained 0.01 eV at +2, 0.01 eV at +1, 0.01 eV at 0, 0.01 eV at −1 and 0.01 eV at −2.", "At a charge of +1 the defect can capture an electron from the conduction-band bottom, which frees 1.20 eV. The atoms then move, by 1.3 amu^½ Å in mass-weighted distance, and give 0.13 eV to phonons, so the emission peaks at 1.07 eV. Of that relaxation, 0.04 eV is the correction for the cell's size, mostly for the ions' polarisation beyond it. The motion and its forces are only those within the cell. By the forces that set off that motion, the phonons' mean energy is 35 meV, and so the Huang–Rhys factor is 3.6. That makes the band 0.16 eV wide at half its height in the cold, and 0.20 eV at 300 K. The two states' parabolas cross 2.3 eV up, which is the classical barrier to capture without light. Any error in HSE06's gap passes into these energies. Stiff modes rule the phonons' mean energy, so the Huang–Rhys factor is a lower bound. This isn't the light of a transition within Ta's own d or f shells, which wasn't calculated. This hybrid's light, as it's calculated here, wasn't checked against measurement.", "Where Ta has a partly filled d or f shell, its levels are less sure, since its starting structures and spins come from semilocal functionals, and a hybrid too can misplace such a shell."], "on DD-RSH-CAM": ["Our DFT code then relaxed the perfect cell and five of the defect's structures in DD-RSH-CAM, on the same lattice. The perfect cell's atoms hardly moved. The valence-band top and the gap of 2.26 eV are DD-RSH-CAM's by our DFT code for the crystal's own cell, whose atoms were relaxed likewise, but on a k-mesh and with its symmetry kept. That hardly changed the gap. DD-RSH-CAM's share of exact exchange falls from 100% at short range to 11% at long range, which is the inverse of the crystal's electronic permittivity, and is half way between at 0.4 Å.", "At each structure's end our DFT code searched for a lower electronic state, with the net spin free. The atoms were held in that search, so it can miss a state that is lower only once they have moved. For the states that count it found none more than 0.03 eV lower.", "With r²SCAN, VASP also relaxed the states that are stable or nearly so in a larger supercell, of 96 atoms whose images lie 14.2 Å apart, and corrected them likewise. That changed their energies by −0.05 eV at +2, −0.04 eV at +1, −0.04 eV at 0 and −0.06 eV at −1. DD-RSH-CAM wasn't run in that cell, and its energies at those charges are given the same changes. Any other charge takes the change of the nearest one that was repeated.", "As the Fermi level rises through the gap, the defect's charge goes from +2 to +1, then 0, then −1. (+2/+1) lies 0.43 eV above the valence-band top and 1.83 eV below the conduction-band bottom. (+1/0) lies 0.95 eV above the valence-band top and 1.31 eV below the conduction-band bottom. (0/−1) lies 2.23 eV above the valence-band top and 0.03 eV below the conduction-band bottom.", "Counting from the valence-band top, the study from r²SCAN's energies, in HSE06's gap of 2.2 eV, has (+2/+1) at 0.52 eV; (+1/0) at 0.99 eV. That puts (+2/+1) 1.63 eV and (+1/0) 1.16 eV below HSE06's conduction-band bottom.", "At a charge of +2, it has 4 As at 2.49 Å, where In had 4 As at 2.61 Å. At a charge of +1, with one unpaired electron and 78% of the atoms' spin on one Ta, it has 4 As at 2.51 Å, where In had 4 As at 2.61 Å. At a charge of 0, with two unpaired electrons and 74% of the atoms' spin on one Ta, it has 4 As at 2.54 Å, where In had 4 As at 2.61 Å. At a charge of −1, with three unpaired electrons and 60% of the atoms' spin on one Ta, it has 4 As at 2.55 Å, where In had 4 As at 2.61 Å.", "The defect's own relaxation in DD-RSH-CAM gained 0.00 eV at +2, 0.00 eV at +1, 0.00 eV at 0, 0.00 eV at −1 and 0.00 eV at −2.", "At a charge of +1 the defect can capture an electron from the conduction-band bottom, which frees 1.31 eV. The atoms then move, by 1.3 amu^½ Å in mass-weighted distance, and give 0.13 eV to phonons, so the emission peaks at 1.18 eV. Of that relaxation, 0.04 eV is the correction for the cell's size, mostly for the ions' polarisation beyond it. The motion and its forces are only those within the cell. By the forces that set off that motion, the phonons' mean energy is 35 meV, and so the Huang–Rhys factor is 3.8. That makes the band 0.16 eV wide at half its height in the cold, and 0.21 eV at 300 K. The two states' parabolas cross 2.6 eV up, which is the classical barrier to capture without light. Any error in DD-RSH-CAM's gap passes into these energies. Stiff modes rule the phonons' mean energy, so the Huang–Rhys factor is a lower bound. This isn't the light of a transition within Ta's own d or f shells, which wasn't calculated. This hybrid's light, as it's calculated here, wasn't checked against measurement.", "Where Ta has a partly filled d or f shell, its levels are less sure, since its starting structures and spins come from semilocal functionals, and a hybrid too can misplace such a shell.", "The level (0/−1) lies so near the conduction-band bottom that the charge −1 may not be stable."]}, "run_times": ["HSE06 single point, with a search for lower states, in our DFT code, 2 runs (48 atoms): 124 to 235 s each on 8 vCPUs (AMD EPYC).", "HSE06 relaxation, with a search for lower states, in our DFT code, 6 runs (48 atoms): 80 to 521 s each on 8 vCPUs (AMD EPYC, Intel Xeon).", "HSE06 band edges of the host in our DFT code, 2 runs (8 atoms): 7 to 12 s each on 16 vCPUs (AMD EPYC).", "HSE06 relaxation of the host's own cell in our DFT code (8 atoms): 13 s on 8 vCPUs (AMD EPYC).", "DD-RSH-CAM single point, with a search for lower states, in our DFT code, 2 runs (48 atoms): 121 to 328 s each on 8 vCPUs (AMD EPYC, Intel Xeon).", "DD-RSH-CAM relaxation, with a search for lower states, in our DFT code, 6 runs (48 atoms): 56 to 1,433 s each on 8 vCPUs (AMD EPYC, Intel Xeon).", "DD-RSH-CAM band edges of the host in our DFT code, 2 runs (8 atoms): 8 to 15 s each on 16 vCPUs (AMD EPYC).", "DD-RSH-CAM relaxation of the host's own cell in our DFT code (8 atoms): 19 s on 8 vCPUs (AMD EPYC).", "HSE06 single point of a reference in our DFT code, 2 runs (1 atoms): 13 to 15 s each on 8 vCPUs (AMD EPYC).", "r²SCAN single point, with a search for lower states, in our DFT code, 4 runs (48 atoms): 37 to 181 s each on 8 vCPUs (AMD EPYC, Intel Xeon).", "r²SCAN single point of a reference in our DFT code, 2 runs (1 atoms): 3 to 4 s each on 8 vCPUs (AMD EPYC).", "G₀W₀ of the host in our DFT code (8 atoms): 47 s on 16 vCPUs (Intel Xeon).", "G₀W₀ of a doped supercell in our DFT code (48 atoms): 44 s on 16 vCPUs (AMD EPYC)."]}